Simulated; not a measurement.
{"formula": "Na2CdF4", "space_group": "Pbam", "property": "band gap", "method": {"name": "HSE06, without phonons or spin–orbit coupling, but for the values that name the coupling", "program": "dft"}, "notes": ["Coordinates of k are in the reciprocal axes of the conventional cell."], "values": {"band_gap_eV": 6.09, "gap_type": "indirect", "valence_top_at": "zone-boundary point k = (0, 0, 0.5)", "conduction_bottom_at": "Γ", "least_direct_gap_eV": 6.19, "least_direct_gap_at": "Γ", "band_gap_with_spin_orbit_eV": 6.09}, "structure": {"cell": {"a": 5.715, "b": 9.761, "c": 3.367}, "sites": [["Na", "4g", 0.0652, 0.3187, 0], ["Cd", "2b", 0, 0, 0.5], ["F", "4g", 0.2502, 0.54, 0], ["F", "4h", 0.1512, 0.7924, 0.5]], "relaxed_in": "r²SCAN", "starting_structure": "a calculated one, made by putting other elements into a structure from the Materials Project or the Crystallography Open Database and relaxing it with the learned potential PET-OMat"}, "ground_state": {"method": "r²SCAN", "program": "dft", "energy_above_hull_meV_per_atom": 15, "band_gap_eV": 4.71, "magnetic_order": "none"}, "notes_on_the_results": {"notes": ["Spin–orbit coupling doesn't change the gap in r²SCAN on this structure, and so is taken not to change HSE06's."], "on_the_method": {"known_error": "In our tests on 19 halides to which it gave over 6 eV, HSE06 was 2 eV narrower than the measured gap on average."}}, "run_times": {"this_property": ["HSE06 single point with band energies (14 atoms, 30 k-points, bands at 7 k-points): 10 s on 16 vCPUs (AMD EPYC).", "r²SCAN+SOC single point with band energies (14 atoms, 60 k-points, with a search for the band edges over many further k-points): 7 s on 16 vCPUs (AMD EPYC).", "Together these used 4.5 vCPU-minutes.", "Of these, the runs added for a study of the band edges with spin–orbit coupling (methods run: r²SCAN+SOC) used 1.9 vCPU-minutes.", "A calculation may also rest on runs that weren't added for it."]}}